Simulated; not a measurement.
{"formula": "LiScGeSe3", "space_group": "P2_1/m", "property": "effective masses", "method": {"name": "r²SCAN+rVV10 without spin–orbit coupling or phonons, as the bare bands' conductivity masses, averaged over each edge's carriers at 300 K", "program": "The DFT code and BoltzTraP2 26.3.1", "known_error": "In our tests against HSE06 with spin–orbit coupling, r²SCAN's mean masses were 8% off for the electrons of 12 semiconductors and 13% off for the holes of nine, which were mostly too light."}, "notes": ["The layers lie in the ab plane.", "A carrier's mass is the harmonic mean over directions.", "The distance to the next band is the least at one k-point, among the states within 0.1 eV of the edge.", "Coordinates of k are in the reciprocal axes of the conventional cell.", "The remaining notes are on the crystal's structure and ground state.", "The gap in r²SCAN+rVV10 is typically 20 to 30% too narrow, by our tests."], "caution": "Some of these results are doubtful; see the notes after them.", "values": {"electron_mass_mₑ": 0.9, "electron_masses_by_direction_mₑ": {"along b": 0.33, "at 25° from a": 3.2, "at 3° from [101]": 29}, "electron_mass_within_layers_mₑ": 0.61, "electron_density_of_states_mass_mₑ": 2.4, "effective_density_of_conduction_states_at_300_K_per_cm3": 9.4e+19, "conduction_bottom_at": "zone-boundary point k = (0.5, 0, −0.5)", "distance_to_the_next_conduction_band_eV": 0.16, "hole_mass_mₑ": 1.2, "hole_masses_by_direction_mₑ": {"along b": 0.75, "along c": 1.1, "normal to the bc plane": 5.0}, "hole_mass_within_layers_mₑ": 1.3, "hole_density_of_states_mass_mₑ": 2.4, "effective_density_of_valence_states_at_300_K_per_cm3": 9.3e+19, "valence_top_at": "near k = (0.01, 0.07, 0)", "distance_to_the_next_valence_band_eV": 0.5}, "structure": {"cell": {"a": 6.416, "b": 3.807, "c": 11.009, "beta": 99.9}, "sites": [["Li", "2e", 0.0393, 0.25, 0.1514], ["Sc", "2e", 0.5417, 0.25, 0.1525], ["Ge", "2e", 0.3789, 0.25, 0.5659], ["Se", "2e", 0.2387, 0.25, 0.9471], ["Se", "2e", 0.676, 0.25, 0.7487], ["Se", "2e", 0.833, 0.25, 0.3599]], "relaxed_in": "r²SCAN+rVV10", "starting_structure": "a calculated one from the Open Quantum Materials Database"}, "ground_state": {"method": "r²SCAN+rVV10", "program": "dft", "energy_above_hull_meV_per_atom": 26, "magnetic_order": "none"}, "notes_on_the_results": {"notes": ["HSE06 puts the conduction bottom at zone-boundary point k = (0, 0, 0.5), so the electrons' masses may differ from these.", "The remaining notes are on the crystal's structure and ground state.", "The crystal's relaxation moved far from the starting structure."]}, "run_times": {"this_property": ["r²SCAN+rVV10 single point with band energies, 6 runs (12 atoms, 36 k-points): from 8 s (bands at 254 k-points) to 21 s (bands at 320 k-points) on 16 vCPUs, summing to 80 s.", "r²SCAN+rVV10 single point with band energies (12 atoms, 36 k-points, bands at 1 k-point): 10 s on 4 vCPUs (Intel Xeon).", "BoltzTraP2, band interpolation and Boltzmann transport (12 atoms, 5 bands, 632 irreducible k-points): 25 s on 4 vCPUs (Intel Xeon).", "Together these used 24 vCPU-minutes."]}}